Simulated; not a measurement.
{"material": "Os in Cu", "family": "solutes and stacking faults in copper", "design": {"metal": "Cu", "solute": "Os"}, "subject": "A solute's effect on the intrinsic stacking fault of an fcc metal", "method": "The DFT code: r²SCAN with PAW at 420 eV and Gaussian smearing of 0.2 eV, extrapolated to none. Periodic stacks of six close-packed layers of four atoms, with and without an intrinsic fault, have their atoms relaxed in a fixed cell, on a mesh of 15×15×5 k-points, or 17×17×6 in Cu. A solute's volume comes from the stress in a cube of 108 atoms, which the learned potential PET-OMat relaxes first. It has 6×6×6 k-points, or 3×3×3 where a solute off centre leaves too little symmetry, which moved three solutes' volumes by 0.3 to 0.8 Å³. Solutes from Ti to Co, Nb to Ru and Ta to Os are given a starting spin. If PET-OMat finds that a rattle lowers any stack with the solute, all four start from its rattled minima. Those stacks, and the ones with spin in Ag or Au, have 11×11×4 k-points, or 13×13×5 in Cu. Those with Fe or Co have 9×9×3, which moved their unrelaxed slopes by under 0.2 mJ/m². They are also relaxed from four random fillings of that atom's d shell, and the lowest state counts.", "check_against_measurements": {"summary": "Six pure metals' faults were compared with the medians of electron microscopy's values (among them Cockayne 1971, Stobbs 1971, Jenkins 1972, Carter 1977, Mills 1989 and Balk 2001), and the ratio between two of them was about 30% off. Five solutes' slopes were 1.6 mJ/m² off for each at.%, against 2.7 for predicting no change: Sn in Ag (Ruff 1967), and in Cu, where ours were all steeper, Al (Carter 1977 and others), Mn (Phil. Mag. A 56, 161, 1987), Zn (Howie 1961) and Ge (J. Phys. Soc. Japan 18 Suppl. II, 118, 1963), the last two being single alloys of 8 to 10 at.% that we set against other studies' pure Cu. A sixth, Mg in Al (Kritzinger 1967), whose measured change is within its own error, was missed by 36. Those slopes took the pure metal as the zero. After tests in thicker stacks the third layer replaced it, and the same five are then 0.95 mJ/m² off, which is no fresh test. Differences between solutes were tested only within Cu, while nothing checks a solute in Au or the added volume.", "properties": {"slope of the stacking-fault energy": {"bar": "missed, with an error of 1.6 mJ/m² on five solutes in Cu and Ag, which is just at the bar and beats the 2.7 of predicting no change, though counting an imprecise measurement in Al would make both about 15, and the slope's zero has since been changed", "least_change_taken_as_resolved": "2.4 mJ/m² per at.%"}}}, "limits": "All is at 0 K. The solute takes the place of a metal atom and lies at random, so it doesn't gather at the fault, and whether it would dissolve or precipitate isn't tested. Each solute has six images of itself two bond lengths away in its layer, with their spins parallel. The third layer is the slope's zero, which leaves out whatever the solute does from afar, as by swelling the lattice. For six solutes in Cu, five of them picked since their third layer lay far from the pure metal's value, stacks of twelve layers gave slopes within 1.0 mJ/m² of these with their own farthest layer as the zero, and within 2.6 with the pure metal as the zero. All four slopes that were checked in Cu were 0.4 to 1.2 mJ/m² too negative, so the sign of a slope smaller than that is unsure. Lower states are sought only in the stacks with Fe or Co, from four other starts, which may miss one. Any other cell with spin starts from one state.", "values": [{"property": "volume that one dissolved atom adds", "value": 3.76, "unit": "Å³"}, {"property": "stacking-fault energy of the pure metal", "value": 51.074, "unit": "mJ/m²"}, {"property": "slope of the stacking-fault energy", "value": 1.436, "unit": "mJ/m² per at.%"}], "report": "Cu is fcc here, with a = 3.577 Å and a bulk modulus of 163 GPa.\nIn the grain, Os (in place of one Cu, 12 neighbours at 2.55 Å and the next at 3.59) changes the volume by +3.76 Å³, or +33% of one Cu atom's. The learned potential PET-OMat relaxed that cell, and r²SCAN's forces on it were too small to ask for a further step.\nAt 0 K, the intrinsic stacking fault of pure Cu costs 51.1 mJ/m². With Os as a quarter of the first, second or third layer from the fault, it costs 71.3, 81.8 or 67.6. In so thin a stack the solute's images can shift all three alike, so the third is taken as the zero. A random solution has the first two's differences from it on both sides of the fault, so each at.% changes the fault's energy by +1.44 mJ/m².\nOs started with a spin, and keeps 0.0 µB with no fault, and 0.0, 0.0 and 0.0 µB with one.", "cells": [{"cell": "clean grain", "dft_version": "0.2.0", "k_mesh": [6, 6, 6], "energy_eV": -716173.368090774, "stress_GPa": [[-0.0239, 0.0, -0.0], [0.0, -0.0239, -0.0], [-0.0, -0.0, -0.0239]], "total_site_moment_bohr_magnetons": 0.0, "start_made_by": "the ideal lattice", "start_angstrom": {"symbols": ["Cu", "Cu", "Cu", "Cu", "Cu", "Cu", "Cu", "Cu", "Cu", "Cu", "Cu", "Cu", "Cu", "Cu", "Cu", "Cu", "Cu", "Cu", "Cu", "Cu", "Cu", "Cu", "Cu", "Cu", "Cu", "Cu", "Cu", "Cu", "Cu", "Cu", "Cu", "Cu", "Cu", "Cu", "Cu", "Cu", "Cu", "Cu", "Cu", "Cu", "Cu", "Cu", "Cu", "Cu", "Cu", "Cu", "Cu", "Cu", "Cu", "Cu", "Cu", "Cu", "Cu", "Cu", "Cu", "Cu", "Cu", "Cu", "Cu", "Cu", "Cu", "Cu", "Cu", "Cu", "Cu", "Cu", "Cu", "Cu", "Cu", "Cu", "Cu", "Cu", "Cu", "Cu", "Cu", "Cu", "Cu", "Cu", "Cu", "Cu", "Cu", "Cu", "Cu", "Cu", "Cu", "Cu", "Cu", "Cu", "Cu", "Cu", "Cu", "Cu", "Cu", "Cu", "Cu", "Cu", "Cu", "Cu", "Cu", "Cu", "Cu", "Cu", "Cu", "Cu", "Cu", "Cu", "Cu", "Cu"], "cell": [[10.7304, 0.0, 0.0], [0.0, 10.7304, 0.0], [0.0, 0.0, 10.7304]], "positions": [[0.0, 0.0, 0.0], [0.0, 1.7884, 1.7884], [1.7884, 0.0, 1.7884], [1.7884, 1.7884, 0.0], [0.0, 0.0, 3.5768], [0.0, 1.7884, 5.3652], [1.7884, 0.0, 5.3652], [1.7884, 1.7884, 3.5768], [0.0, 0.0, 7.1536], [0.0, 1.7884, 8.942], [1.7884, 0.0, 8.942], [1.7884, 1.7884, 7.1536], [0.0, 3.5768, 0.0], [0.0, 5.3652, 1.7884], [1.7884, 3.5768, 1.7884], [1.7884, 5.3652, 0.0], [0.0, 3.5768, 3.5768], [0.0, 5.3652, 5.3652], [1.7884, 3.5768, 5.3652], [1.7884, 5.3652, 3.5768], [0.0, 3.5768, 7.1536], [0.0, 5.3652, 8.942], [1.7884, 3.5768, 8.942], [1.7884, 5.3652, 7.1536], [0.0, 7.1536, 0.0], [0.0, 8.942, 1.7884], [1.7884, 7.1536, 1.7884], [1.7884, 8.942, 0.0], [0.0, 7.1536, 3.5768], [0.0, 8.942, 5.3652], [1.7884, 7.1536, 5.3652], [1.7884, 8.942, 3.5768], [0.0, 7.1536, 7.1536], [0.0, 8.942, 8.942], [1.7884, 7.1536, 8.942], [1.7884, 8.942, 7.1536], [3.5768, 0.0, 0.0], [3.5768, 1.7884, 1.7884], [5.3652, 0.0, 1.7884], [5.3652, 1.7884, 0.0], [3.5768, 0.0, 3.5768], [3.5768, 1.7884, 5.3652], [5.3652, 0.0, 5.3652], [5.3652, 1.7884, 3.5768], [3.5768, 0.0, 7.1536], [3.5768, 1.7884, 8.942], [5.3652, 0.0, 8.942], [5.3652, 1.7884, 7.1536], [3.5768, 3.5768, 0.0], [3.5768, 5.3652, 1.7884], [5.3652, 3.5768, 1.7884], [5.3652, 5.3652, 0.0], [3.5768, 3.5768, 3.5768], [3.5768, 5.3652, 5.3652], [5.3652, 3.5768, 5.3652], [5.3652, 5.3652, 3.5768], [3.5768, 3.5768, 7.1536], [3.5768, 5.3652, 8.942], [5.3652, 3.5768, 8.942], [5.3652, 5.3652, 7.1536], [3.5768, 7.1536, 0.0], [3.5768, 8.942, 1.7884], [5.3652, 7.1536, 1.7884], [5.3652, 8.942, 0.0], [3.5768, 7.1536, 3.5768], [3.5768, 8.942, 5.3652], [5.3652, 7.1536, 5.3652], [5.3652, 8.942, 3.5768], [3.5768, 7.1536, 7.1536], [3.5768, 8.942, 8.942], [5.3652, 7.1536, 8.942], [5.3652, 8.942, 7.1536], [7.1536, 0.0, 0.0], [7.1536, 1.7884, 1.7884], [8.942, 0.0, 1.7884], [8.942, 1.7884, 0.0], [7.1536, 0.0, 3.5768], [7.1536, 1.7884, 5.3652], [8.942, 0.0, 5.3652], [8.942, 1.7884, 3.5768], [7.1536, 0.0, 7.1536], [7.1536, 1.7884, 8.942], [8.942, 0.0, 8.942], [8.942, 1.7884, 7.1536], [7.1536, 3.5768, 0.0], [7.1536, 5.3652, 1.7884], [8.942, 3.5768, 1.7884], [8.942, 5.3652, 0.0], [7.1536, 3.5768, 3.5768], [7.1536, 5.3652, 5.3652], [8.942, 3.5768, 5.3652], [8.942, 5.3652, 3.5768], [7.1536, 3.5768, 7.1536], [7.1536, 5.3652, 8.942], [8.942, 3.5768, 8.942], [8.942, 5.3652, 7.1536], [7.1536, 7.1536, 0.0], [7.1536, 8.942, 1.7884], [8.942, 7.1536, 1.7884], [8.942, 8.942, 0.0], [7.1536, 7.1536, 3.5768], [7.1536, 8.942, 5.3652], [8.942, 7.1536, 5.3652], [8.942, 8.942, 3.5768], [7.1536, 7.1536, 7.1536], [7.1536, 8.942, 8.942], [8.942, 7.1536, 8.942], [8.942, 8.942, 7.1536]]}, "relaxed_by_dft_angstrom": {"symbols": ["Cu", "Cu", "Cu", "Cu", "Cu", "Cu", "Cu", "Cu", "Cu", "Cu", "Cu", "Cu", "Cu", "Cu", "Cu", "Cu", "Cu", "Cu", "Cu", "Cu", "Cu", "Cu", "Cu", "Cu", "Cu", "Cu", "Cu", "Cu", "Cu", "Cu", "Cu", "Cu", "Cu", "Cu", "Cu", "Cu", "Cu", "Cu", "Cu", "Cu", "Cu", "Cu", "Cu", "Cu", "Cu", "Cu", "Cu", "Cu", "Cu", "Cu", "Cu", "Cu", "Cu", "Cu", "Cu", "Cu", "Cu", "Cu", "Cu", "Cu", "Cu", "Cu", "Cu", "Cu", "Cu", "Cu", "Cu", "Cu", "Cu", "Cu", "Cu", "Cu", "Cu", "Cu", "Cu", "Cu", "Cu", "Cu", "Cu", "Cu", "Cu", "Cu", "Cu", "Cu", "Cu", "Cu", "Cu", "Cu", "Cu", "Cu", "Cu", "Cu", "Cu", "Cu", "Cu", "Cu", "Cu", "Cu", "Cu", "Cu", "Cu", "Cu", "Cu", "Cu", "Cu", "Cu", "Cu", "Cu"], "cell": [[10.7304, 0.0, 0.0], [0.0, 10.7304, 0.0], [0.0, 0.0, 10.7304]], "positions": [[-0.0, -0.0, -0.0], [-0.0, 1.7884, 1.7884], [1.7884, -0.0, 1.7884], [1.7884, 1.7884, -0.0], [-0.0, -0.0, 3.5768], [-0.0, 1.7884, 5.3652], [1.7884, -0.0, 5.3652], [1.7884, 1.7884, 3.5768], [-0.0, -0.0, 7.1536], [-0.0, 1.7884, 8.942], [1.7884, -0.0, 8.942], [1.7884, 1.7884, 7.1536], [-0.0, 3.5768, -0.0], [-0.0, 5.3652, 1.7884], [1.7884, 3.5768, 1.7884], [1.7884, 5.3652, -0.0], [-0.0, 3.5768, 3.5768], [-0.0, 5.3652, 5.3652], [1.7884, 3.5768, 5.3652], [1.7884, 5.3652, 3.5768], [-0.0, 3.5768, 7.1536], [-0.0, 5.3652, 8.942], [1.7884, 3.5768, 8.942], [1.7884, 5.3652, 7.1536], [-0.0, 7.1536, -0.0], [-0.0, 8.942, 1.7884], [1.7884, 7.1536, 1.7884], [1.7884, 8.942, -0.0], [-0.0, 7.1536, 3.5768], [-0.0, 8.942, 5.3652], [1.7884, 7.1536, 5.3652], [1.7884, 8.942, 3.5768], [-0.0, 7.1536, 7.1536], [-0.0, 8.942, 8.942], [1.7884, 7.1536, 8.942], [1.7884, 8.942, 7.1536], [3.5768, -0.0, -0.0], [3.5768, 1.7884, 1.7884], [5.3652, -0.0, 1.7884], [5.3652, 1.7884, -0.0], [3.5768, -0.0, 3.5768], [3.5768, 1.7884, 5.3652], [5.3652, -0.0, 5.3652], [5.3652, 1.7884, 3.5768], [3.5768, -0.0, 7.1536], [3.5768, 1.7884, 8.942], [5.3652, -0.0, 8.942], [5.3652, 1.7884, 7.1536], [3.5768, 3.5768, -0.0], [3.5768, 5.3652, 1.7884], [5.3652, 3.5768, 1.7884], [5.3652, 5.3652, -0.0], [3.5768, 3.5768, 3.5768], [3.5768, 5.3652, 5.3652], [5.3652, 3.5768, 5.3652], [5.3652, 5.3652, 3.5768], [3.5768, 3.5768, 7.1536], [3.5768, 5.3652, 8.942], [5.3652, 3.5768, 8.942], [5.3652, 5.3652, 7.1536], [3.5768, 7.1536, -0.0], [3.5768, 8.942, 1.7884], [5.3652, 7.1536, 1.7884], [5.3652, 8.942, -0.0], [3.5768, 7.1536, 3.5768], [3.5768, 8.942, 5.3652], [5.3652, 7.1536, 5.3652], [5.3652, 8.942, 3.5768], [3.5768, 7.1536, 7.1536], [3.5768, 8.942, 8.942], [5.3652, 7.1536, 8.942], [5.3652, 8.942, 7.1536], [7.1536, -0.0, -0.0], [7.1536, 1.7884, 1.7884], [8.942, -0.0, 1.7884], [8.942, 1.7884, -0.0], [7.1536, -0.0, 3.5768], [7.1536, 1.7884, 5.3652], [8.942, -0.0, 5.3652], [8.942, 1.7884, 3.5768], [7.1536, -0.0, 7.1536], [7.1536, 1.7884, 8.942], [8.942, -0.0, 8.942], [8.942, 1.7884, 7.1536], [7.1536, 3.5768, -0.0], [7.1536, 5.3652, 1.7884], [8.942, 3.5768, 1.7884], [8.942, 5.3652, -0.0], [7.1536, 3.5768, 3.5768], [7.1536, 5.3652, 5.3652], [8.942, 3.5768, 5.3652], [8.942, 5.3652, 3.5768], [7.1536, 3.5768, 7.1536], [7.1536, 5.3652, 8.942], [8.942, 3.5768, 8.942], [8.942, 5.3652, 7.1536], [7.1536, 7.1536, -0.0], [7.1536, 8.942, 1.7884], [8.942, 7.1536, 1.7884], [8.942, 8.942, -0.0], [7.1536, 7.1536, 3.5768], [7.1536, 8.942, 5.3652], [8.942, 7.1536, 5.3652], [8.942, 8.942, 3.5768], [7.1536, 7.1536, 7.1536], [7.1536, 8.942, 8.942], [8.942, 7.1536, 8.942], [8.942, 8.942, 7.1536]]}}, {"cell": "grain with one Os", "site": "in place of one Cu, 12 neighbours at 2.55 Å and the next at 3.59", "energy_from_the_grain_eV": 0.0, "dft_version": "0.2.0", "k_mesh": [6, 6, 6], "energy_eV": -720938.2152380046, "stress_GPa": [[-0.5206, -0.0, 0.0], [-0.0, -0.5206, -0.0], [0.0, -0.0, -0.5206]], "total_site_moment_bohr_magnetons": 0.0, "start_made_by": "relaxation in the learned potential PET-OMat", "start_angstrom": {"symbols": ["Os", "Cu", "Cu", "Cu", "Cu", "Cu", "Cu", "Cu", "Cu", "Cu", "Cu", "Cu", "Cu", "Cu", "Cu", "Cu", "Cu", "Cu", "Cu", "Cu", "Cu", "Cu", "Cu", "Cu", "Cu", "Cu", "Cu", "Cu", "Cu", "Cu", "Cu", "Cu", "Cu", "Cu", "Cu", "Cu", "Cu", "Cu", "Cu", "Cu", "Cu", "Cu", "Cu", "Cu", "Cu", "Cu", "Cu", "Cu", "Cu", "Cu", "Cu", "Cu", "Cu", "Cu", "Cu", "Cu", "Cu", "Cu", "Cu", "Cu", "Cu", "Cu", "Cu", "Cu", "Cu", "Cu", "Cu", "Cu", "Cu", "Cu", "Cu", "Cu", "Cu", "Cu", "Cu", "Cu", "Cu", "Cu", "Cu", "Cu", "Cu", "Cu", "Cu", "Cu", "Cu", "Cu", "Cu", "Cu", "Cu", "Cu", "Cu", "Cu", "Cu", "Cu", "Cu", "Cu", "Cu", "Cu", "Cu", "Cu", "Cu", "Cu", "Cu", "Cu", "Cu", "Cu", "Cu", "Cu"], "cell": [[10.7304, 0.0, 0.0], [0.0, 10.7304, 0.0], [0.0, 0.0, 10.7304]], "positions": [[0.001141, 0.002503, 0.005775], [0.001141, 1.808365, 1.811637], [1.807003, 0.002503, 1.811637], [1.807003, 1.808365, 0.005775], [0.001141, 0.002503, 3.591857], [0.001141, 1.794032, 5.370975], [1.79267, 0.002503, 5.370975], [1.794145, 1.795507, 3.590479], [0.001141, 0.002503, 7.150093], [0.001141, 1.808365, 8.930313], [1.807003, 0.002503, 8.930313], [1.794145, 1.795507, 7.151471], [0.001141, 3.588585, 0.005775], [0.001141, 5.367703, 1.797304], [1.794145, 3.587207, 1.798778], [1.79267, 5.367703, 0.005775], [0.001141, 3.583448, 3.58672], [0.001141, 5.367703, 5.370975], [1.791353, 3.582715, 5.370975], [1.791353, 5.367703, 3.585987], [0.001141, 3.583448, 7.15523], [0.001141, 5.367703, 8.944646], [1.794145, 3.587207, 8.943172], [1.791353, 5.367703, 7.155963], [0.001141, 7.146821, 0.005775], [0.001141, 8.927041, 1.811637], [1.794145, 7.148199, 1.798778], [1.807003, 8.927041, 0.005775], [0.001141, 7.151958, 3.58672], [0.001141, 8.941374, 5.370975], [1.791353, 7.152691, 5.370975], [1.794145, 8.9399, 3.590479], [0.001141, 7.151958, 7.15523], [0.001141, 8.927041, 8.930313], [1.794145, 7.148199, 8.943172], [1.794145, 8.9399, 7.151471], [3.587223, 0.002503, 0.005775], [3.585846, 1.795507, 1.798778], [5.366341, 0.002503, 1.797304], [5.366341, 1.794032, 0.005775], [3.582086, 0.002503, 3.58672], [3.581354, 1.792714, 5.370975], [5.366341, 0.002503, 5.370975], [5.366341, 1.792714, 3.585987], [3.582086, 0.002503, 7.15523], [3.585846, 1.795507, 8.943172], [5.366341, 0.002503, 8.944646], [5.366341, 1.792714, 7.155963], [3.582086, 3.583448, 0.005775], [3.581354, 5.367703, 1.795986], [5.366341, 3.582715, 1.795986], [5.366341, 5.367703, 0.005775], [3.580744, 3.582106, 3.585377], [3.579863, 5.367703, 5.370975], [5.366341, 3.581225, 5.370975], [5.366341, 5.367703, 3.584497], [3.580744, 3.582106, 7.156573], [3.581354, 5.367703, 8.945964], [5.366341, 3.582715, 8.945964], [5.366341, 5.367703, 7.157453], [3.582086, 7.151958, 0.005775], [3.585846, 8.9399, 1.798778], [5.366341, 7.152691, 1.795986], [5.366341, 8.941374, 0.005775], [3.580744, 7.153301, 3.585377], [3.581354, 8.942692, 5.370975], [5.366341, 7.154181, 5.370975], [5.366341, 8.942692, 3.585987], [3.580744, 7.153301, 7.156573], [3.585846, 8.9399, 8.943172], [5.366341, 7.152691, 8.945964], [5.366341, 8.942692, 7.155963], [7.14546, 0.002503, 0.005775], [7.146837, 1.795507, 1.798778], [8.92568, 0.002503, 1.811637], [8.92568, 1.808365, 0.005775], [7.150597, 0.002503, 3.58672], [7.151329, 1.792714, 5.370975], [8.940013, 0.002503, 5.370975], [8.938538, 1.795507, 3.590479], [7.150597, 0.002503, 7.15523], [7.146837, 1.795507, 8.943172], [8.92568, 0.002503, 8.930313], [8.938538, 1.795507, 7.151471], [7.150597, 3.583448, 0.005775], [7.151329, 5.367703, 1.795986], [8.938538, 3.587207, 1.798778], [8.940013, 5.367703, 0.005775], [7.151939, 3.582106, 3.585377], [7.15282, 5.367703, 5.370975], [8.94133, 3.582715, 5.370975], [8.94133, 5.367703, 3.585987], [7.151939, 3.582106, 7.156573], [7.151329, 5.367703, 8.945964], [8.938538, 3.587207, 8.943172], [8.94133, 5.367703, 7.155963], [7.150597, 7.151958, 0.005775], [7.146837, 8.9399, 1.798778], [8.938538, 7.148199, 1.798778], [8.92568, 8.927041, 0.005775], [7.151939, 7.153301, 3.585377], [7.151329, 8.942692, 5.370975], [8.94133, 7.152691, 5.370975], [8.938538, 8.9399, 3.590479], [7.151939, 7.153301, 7.156573], [7.146837, 8.9399, 8.943172], [8.938538, 7.148199, 8.943172], [8.938538, 8.9399, 7.151471]]}, "relaxed_by_dft_angstrom": {"symbols": ["Os", "Cu", "Cu", "Cu", "Cu", "Cu", "Cu", "Cu", "Cu", "Cu", "Cu", "Cu", "Cu", "Cu", "Cu", "Cu", "Cu", "Cu", "Cu", "Cu", "Cu", "Cu", "Cu", "Cu", "Cu", "Cu", "Cu", "Cu", "Cu", "Cu", "Cu", "Cu", "Cu", "Cu", "Cu", "Cu", "Cu", "Cu", "Cu", "Cu", "Cu", "Cu", "Cu", "Cu", "Cu", "Cu", "Cu", "Cu", "Cu", "Cu", "Cu", "Cu", "Cu", "Cu", "Cu", "Cu", "Cu", "Cu", "Cu", "Cu", "Cu", "Cu", "Cu", "Cu", "Cu", "Cu", "Cu", "Cu", "Cu", "Cu", "Cu", "Cu", "Cu", "Cu", "Cu", "Cu", "Cu", "Cu", "Cu", "Cu", "Cu", "Cu", "Cu", "Cu", "Cu", "Cu", "Cu", "Cu", "Cu", "Cu", "Cu", "Cu", "Cu", "Cu", "Cu", "Cu", "Cu", "Cu", "Cu", "Cu", "Cu", "Cu", "Cu", "Cu", "Cu", "Cu", "Cu", "Cu"], "cell": [[10.7304, 0.0, 0.0], [0.0, 10.7304, 0.0], [0.0, 0.0, 10.7304]], "positions": [[0.001141, 0.002503, 0.005775], [0.001141, 1.808365, 1.811637], [1.807003, 0.002503, 1.811637], [1.807003, 1.808365, 0.005775], [0.001141, 0.002503, 3.591857], [0.001141, 1.794032, 5.370975], [1.79267, 0.002503, 5.370975], [1.794145, 1.795506, 3.590479], [0.001141, 0.002503, 7.150093], [0.001141, 1.808365, 8.930313], [1.807003, 0.002503, 8.930313], [1.794145, 1.795506, 7.151471], [0.001141, 3.588585, 0.005775], [0.001141, 5.367703, 1.797304], [1.794145, 3.587207, 1.798778], [1.79267, 5.367703, 0.005775], [0.001141, 3.583448, 3.58672], [0.001141, 5.367703, 5.370975], [1.791353, 3.582715, 5.370975], [1.791353, 5.367703, 3.585987], [0.001141, 3.583448, 7.15523], [0.001141, 5.367703, 8.944646], [1.794145, 3.587207, 8.943172], [1.791353, 5.367703, 7.155963], [0.001141, 7.146821, 0.005775], [0.001141, 8.927041, 1.811637], [1.794145, 7.148199, 1.798778], [1.807003, 8.927041, 0.005775], [0.001141, 7.151958, 3.58672], [0.001141, 8.941374, 5.370975], [1.791353, 7.152691, 5.370975], [1.794145, 8.9399, 3.590479], [0.001141, 7.151958, 7.15523], [0.001141, 8.927041, 8.930313], [1.794145, 7.148199, 8.943172], [1.794145, 8.9399, 7.151471], [3.587223, 0.002503, 0.005775], [3.585846, 1.795506, 1.798778], [5.366341, 0.002503, 1.797304], [5.366341, 1.794032, 0.005775], [3.582086, 0.002503, 3.58672], [3.581353, 1.792714, 5.370975], [5.366341, 0.002503, 5.370975], [5.366341, 1.792714, 3.585987], [3.582086, 0.002503, 7.15523], [3.585846, 1.795506, 8.943172], [5.366341, 0.002503, 8.944646], [5.366341, 1.792714, 7.155963], [3.582086, 3.583448, 0.005775], [3.581353, 5.367703, 1.795986], [5.366341, 3.582715, 1.795986], [5.366341, 5.367703, 0.005775], [3.580744, 3.582105, 3.585377], [3.579863, 5.367703, 5.370975], [5.366341, 3.581225, 5.370975], [5.366341, 5.367703, 3.584497], [3.580744, 3.582105, 7.156573], [3.581353, 5.367703, 8.945964], [5.366341, 3.582715, 8.945964], [5.366341, 5.367703, 7.157453], [3.582086, 7.151958, 0.005775], [3.585846, 8.9399, 1.798778], [5.366341, 7.152691, 1.795986], [5.366341, 8.941374, 0.005775], [3.580744, 7.153301, 3.585377], [3.581353, 8.942692, 5.370975], [5.366341, 7.154181, 5.370975], [5.366341, 8.942692, 3.585987], [3.580744, 7.153301, 7.156573], [3.585846, 8.9399, 8.943172], [5.366341, 7.152691, 8.945964], [5.366341, 8.942692, 7.155963], [7.145459, 0.002503, 0.005775], [7.146837, 1.795506, 1.798778], [8.92568, 0.002503, 1.811637], [8.92568, 1.808365, 0.005775], [7.150596, 0.002503, 3.58672], [7.151329, 1.792714, 5.370975], [8.940012, 0.002503, 5.370975], [8.938538, 1.795506, 3.590479], [7.150596, 0.002503, 7.15523], [7.146837, 1.795506, 8.943172], [8.92568, 0.002503, 8.930313], [8.938538, 1.795506, 7.151471], [7.150596, 3.583448, 0.005775], [7.151329, 5.367703, 1.795986], [8.938538, 3.587207, 1.798778], [8.940012, 5.367703, 0.005775], [7.151939, 3.582105, 3.585377], [7.15282, 5.367703, 5.370975], [8.94133, 3.582715, 5.370975], [8.94133, 5.367703, 3.585987], [7.151939, 3.582105, 7.156573], [7.151329, 5.367703, 8.945964], [8.938538, 3.587207, 8.943172], [8.94133, 5.367703, 7.155963], [7.150596, 7.151958, 0.005775], [7.146837, 8.9399, 1.798778], [8.938538, 7.148199, 1.798778], [8.92568, 8.927041, 0.005775], [7.151939, 7.153301, 3.585377], [7.151329, 8.942692, 5.370975], [8.94133, 7.152691, 5.370975], [8.938538, 8.9399, 3.590479], [7.151939, 7.153301, 7.156573], [7.146837, 8.9399, 8.943172], [8.938538, 7.148199, 8.943172], [8.938538, 8.9399, 7.151471]]}}, {"cell": "close-packed stack, pure, with no fault", "dft_version": "0.2.0", "k_mesh": [17, 17, 6], "energy_eV": -159149.63501118048, "stress_GPa": [[0.0188, -0.0, 0.0], [-0.0, 0.0188, -0.0], [0.0, -0.0, -0.026]], "total_site_moment_bohr_magnetons": 0.0, "start_made_by": "the ideal lattice", "start_angstrom": {"symbols": ["Cu", "Cu", "Cu", "Cu", "Cu", "Cu", "Cu", "Cu", "Cu", "Cu", "Cu", "Cu", "Cu", "Cu", "Cu", "Cu", "Cu", "Cu", "Cu", "Cu", "Cu", "Cu", "Cu", "Cu"], "cell": [[5.058642, -0.0, 0.0], [2.529321, 4.380912, 0.0], [0.0, -0.0, 12.391091]], "positions": [[0.0, 0.0, 0.0], [1.26466, 2.190456, 0.0], [2.529321, -0.0, 0.0], [3.793981, 2.190456, 0.0], [1.26466, 0.730152, 2.065182], [2.529321, 2.920608, 2.065182], [3.793981, 0.730152, 2.065182], [5.058642, 2.920608, 2.065182], [2.529321, 1.460304, 4.130364], [3.793981, 3.65076, 4.130364], [5.058642, 1.460304, 4.130364], [6.323302, 3.65076, 4.130364], [3.793981, 2.190456, 6.195546], [2.529321, -0.0, 6.195546], [1.26466, 2.190456, 6.195546], [0.0, -0.0, 6.195546], [5.058642, 2.920608, 8.260728], [3.793981, 0.730152, 8.260728], [2.529321, 2.920608, 8.260728], [1.26466, 0.730152, 8.260728], [6.323302, 3.65076, 10.32591], [5.058642, 1.460304, 10.32591], [3.793981, 3.65076, 10.32591], [2.529321, 1.460304, 10.32591]]}, "relaxed_by_dft_angstrom": {"symbols": ["Cu", "Cu", "Cu", "Cu", "Cu", "Cu", "Cu", "Cu", "Cu", "Cu", "Cu", "Cu", "Cu", "Cu", "Cu", "Cu", "Cu", "Cu", "Cu", "Cu", "Cu", "Cu", "Cu", "Cu"], "cell": [[5.058642, 0.0, 0.0], [2.529321, 4.380912, 0.0], [0.0, 0.0, 12.391091]], "positions": [[-0.0, -0.0, 0.0], [1.26466, 2.190456, 0.0], [2.529321, -0.0, 0.0], [3.793981, 2.190456, 0.0], [1.26466, 0.730152, 2.065182], [2.529321, 2.920608, 2.065182], [3.793981, 0.730152, 2.065182], [5.058642, 2.920608, 2.065182], [2.529321, 1.460304, 4.130364], [3.793981, 3.65076, 4.130364], [5.058642, 1.460304, 4.130364], [6.323302, 3.65076, 4.130364], [3.793981, 2.190456, 6.195546], [2.529321, -0.0, 6.195546], [1.26466, 2.190456, 6.195546], [-0.0, -0.0, 6.195546], [5.058642, 2.920608, 8.260728], [3.793981, 0.730152, 8.260728], [2.529321, 2.920608, 8.260728], [1.26466, 0.730152, 8.260728], [6.323302, 3.65076, 10.32591], [5.058642, 1.460304, 10.32591], [3.793981, 3.65076, 10.32591], [2.529321, 1.460304, 10.32591]]}}, {"cell": "close-packed stack, pure, with a fault", "dft_version": "0.2.0", "k_mesh": [17, 17, 6], "energy_eV": -159149.56436518327, "stress_GPa": [[0.0863, -0.001, 0.0045], [-0.001, 0.0851, -0.0026], [0.0045, -0.0026, -0.3107]], "total_site_moment_bohr_magnetons": 0.0, "start_made_by": "the ideal lattice", "start_angstrom": {"symbols": ["Cu", "Cu", "Cu", "Cu", "Cu", "Cu", "Cu", "Cu", "Cu", "Cu", "Cu", "Cu", "Cu", "Cu", "Cu", "Cu", "Cu", "Cu", "Cu", "Cu", "Cu", "Cu", "Cu", "Cu"], "cell": [[5.058642, -0.0, 0.0], [2.529321, 4.380912, 0.0], [-1.26466, 0.730152, 12.391091]], "positions": [[0.0, 0.0, 0.0], [1.26466, 2.190456, 0.0], [2.529321, -0.0, 0.0], [3.793981, 2.190456, 0.0], [1.26466, 0.730152, 2.065182], [2.529321, 2.920608, 2.065182], [3.793981, 0.730152, 2.065182], [5.058642, 2.920608, 2.065182], [2.529321, 1.460304, 4.130364], [3.793981, 3.65076, 4.130364], [5.058642, 1.460304, 4.130364], [6.323302, 3.65076, 4.130364], [3.793981, 2.190456, 6.195546], [5.058642, 4.380912, 6.195546], [1.26466, 2.190456, 6.195546], [2.529321, 4.380912, 6.195546], [5.058642, 2.920608, 8.260728], [3.793981, 0.730152, 8.260728], [2.529321, 2.920608, 8.260728], [1.26466, 0.730152, 8.260728], [1.26466, 3.65076, 10.32591], [0.0, 1.460304, 10.32591], [3.793981, 3.65076, 10.32591], [2.529321, 1.460304, 10.32591]]}, "relaxed_by_dft_angstrom": {"symbols": ["Cu", "Cu", "Cu", "Cu", "Cu", "Cu", "Cu", "Cu", "Cu", "Cu", "Cu", "Cu", "Cu", "Cu", "Cu", "Cu", "Cu", "Cu", "Cu", "Cu", "Cu", "Cu", "Cu", "Cu"], "cell": [[5.058642, 0.0, 0.0], [2.529321, 4.380912, 0.0], [-1.26466, 0.730152, 12.391091]], "positions": [[2.9e-05, -1.7e-05, 0.003569], [1.264689, 2.190439, 0.003569], [2.52935, -1.7e-05, 0.003569], [3.79401, 2.190439, 0.003569], [1.264682, 0.730139, 2.069665], [2.529342, 2.920595, 2.069665], [3.794003, 0.730139, 2.069665], [5.058663, 2.920595, 2.069665], [2.52933, 1.460299, 4.131481], [3.793991, 3.650755, 4.131481], [5.058651, 1.460299, 4.131481], [6.323312, 3.650755, 4.131481], [3.793972, 2.190461, 6.194429], [5.058632, 4.380917, 6.194429], [1.264651, 2.190461, 6.194429], [2.529311, 4.380917, 6.194429], [5.05862, 2.920621, 8.256245], [3.79396, 0.730165, 8.256245], [2.529299, 2.920621, 8.256245], [1.264639, 0.730165, 8.256245], [1.264631, 3.650777, 10.322341], [-2.9e-05, 1.460321, 10.322341], [3.793952, 3.650777, 10.322341], [2.529292, 1.460321, 10.322341]]}}, {"cell": "close-packed stack, one Os, with no fault", "dft_version": "0.2.0", "k_mesh": [17, 17, 6], "energy_eV": -163914.44046046166, "stress_GPa": [[-0.3453, 0.0, 0.0], [0.0, -0.3453, -0.0], [0.0, -0.0, 0.3195]], "total_site_moment_bohr_magnetons": 0.0, "start_made_by": "the ideal lattice", "start_angstrom": {"symbols": ["Os", "Cu", "Cu", "Cu", "Cu", "Cu", "Cu", "Cu", "Cu", "Cu", "Cu", "Cu", "Cu", "Cu", "Cu", "Cu", "Cu", "Cu", "Cu", "Cu", "Cu", "Cu", "Cu", "Cu"], "cell": [[5.081269, -0.0, 0.0], [2.540635, 4.400508, 0.0], [0.0, 0.0, 12.446517]], "positions": [[0.0, 0.0, 0.0], [1.270317, 2.200254, 0.0], [2.540635, -0.0, 0.0], [3.810952, 2.200254, 0.0], [1.270317, 0.733418, 2.07442], [2.540635, 2.933672, 2.07442], [3.810952, 0.733418, 2.07442], [5.081269, 2.933672, 2.07442], [2.540635, 1.466836, 4.148839], [3.810952, 3.66709, 4.148839], [5.081269, 1.466836, 4.148839], [6.351587, 3.66709, 4.148839], [3.810952, 2.200254, 6.223259], [2.540635, 0.0, 6.223259], [1.270317, 2.200254, 6.223259], [-0.0, 0.0, 6.223259], [5.081269, 2.933672, 8.297678], [3.810952, 0.733418, 8.297678], [2.540635, 2.933672, 8.297678], [1.270317, 0.733418, 8.297678], [6.351587, 3.66709, 10.372098], [5.081269, 1.466836, 10.372098], [3.810952, 3.66709, 10.372098], [2.540635, 1.466836, 10.372098]]}, "relaxed_by_dft_angstrom": {"symbols": ["Os", "Cu", "Cu", "Cu", "Cu", "Cu", "Cu", "Cu", "Cu", "Cu", "Cu", "Cu", "Cu", "Cu", "Cu", "Cu", "Cu", "Cu", "Cu", "Cu", "Cu", "Cu", "Cu", "Cu"], "cell": [[5.081269, 0.0, 0.0], [2.540635, 4.400508, 0.0], [0.0, 0.0, 12.446517]], "positions": [[0.0, -0.0, 0.0], [1.270318, 2.200254, 0.0], [2.540634, -0.0, 0.0], [3.810952, 2.200254, 0.0], [1.275484, 0.736401, 2.102598], [2.540635, 2.927706, 2.102598], [3.805785, 0.736401, 2.102598], [5.081269, 2.933672, 2.084818], [2.540635, 1.466836, 4.164669], [3.813744, 3.665478, 4.158378], [5.081269, 1.47006, 4.158378], [6.348795, 3.665478, 4.158378], [3.810952, 2.200254, 6.223259], [2.540634, -0.0, 6.223259], [1.270318, 2.200254, 6.223259], [0.0, -0.0, 6.223259], [5.081269, 2.933672, 8.281848], [3.80816, 0.73503, 8.288139], [2.540635, 2.930448, 8.288139], [1.273109, 0.73503, 8.288139], [6.34642, 3.664107, 10.343919], [5.081269, 1.472802, 10.343919], [3.816119, 3.664107, 10.343919], [2.540635, 1.466836, 10.3617]]}}, {"cell": "close-packed stack, one Os in layer 1 from a fault", "dft_version": "0.2.0", "k_mesh": [17, 17, 6], "energy_eV": -163914.34092419845, "stress_GPa": [[-0.4111, 0.0089, -0.2433], [0.0089, -0.4008, 0.1405], [-0.2433, 0.1405, 0.3323]], "total_site_moment_bohr_magnetons": 0.0, "start_made_by": "the ideal lattice", "start_angstrom": {"symbols": ["Os", "Cu", "Cu", "Cu", "Cu", "Cu", "Cu", "Cu", "Cu", "Cu", "Cu", "Cu", "Cu", "Cu", "Cu", "Cu", "Cu", "Cu", "Cu", "Cu", "Cu", "Cu", "Cu", "Cu"], "cell": [[5.081269, -0.0, 0.0], [2.540635, 4.400508, 0.0], [-1.270317, 0.733418, 12.446517]], "positions": [[0.0, 0.0, 0.0], [1.270317, 2.200254, 0.0], [2.540635, -0.0, 0.0], [3.810952, 2.200254, 0.0], [1.270317, 0.733418, 2.07442], [2.540635, 2.933672, 2.07442], [3.810952, 0.733418, 2.07442], [5.081269, 2.933672, 2.07442], [2.540635, 1.466836, 4.148839], [3.810952, 3.66709, 4.148839], [5.081269, 1.466836, 4.148839], [6.351587, 3.66709, 4.148839], [3.810952, 2.200254, 6.223259], [5.081269, 4.400508, 6.223259], [1.270317, 2.200254, 6.223259], [2.540635, 4.400508, 6.223259], [5.081269, 2.933672, 8.297678], [3.810952, 0.733418, 8.297678], [2.540635, 2.933672, 8.297678], [1.270317, 0.733418, 8.297678], [1.270317, 3.66709, 10.372098], [-0.0, 1.466836, 10.372098], [3.810952, 3.66709, 10.372098], [2.540635, 1.466836, 10.372098]]}, "relaxed_by_dft_angstrom": {"symbols": ["Os", "Cu", "Cu", "Cu", "Cu", "Cu", "Cu", "Cu", "Cu", "Cu", "Cu", "Cu", "Cu", "Cu", "Cu", "Cu", "Cu", "Cu", "Cu", "Cu", "Cu", "Cu", "Cu", "Cu"], "cell": [[5.081269, 0.0, 0.0], [2.540635, 4.400508, 0.0], [-1.270317, 0.733418, 12.446517]], "positions": [[0.000314, -0.000181, 0.00774], [1.284604, 2.192005, 0.003233], [2.540905, 0.016816, 9.4e-05], [3.796524, 2.191612, 9.4e-05], [1.272597, 0.738207, 2.110713], [2.537627, 2.929303, 2.110713], [3.801656, 0.738785, 2.109073], [5.077141, 2.936055, 2.072428], [2.538556, 1.468036, 4.170338], [3.813913, 3.665381, 4.164298], [5.07902, 1.473595, 4.155683], [6.344609, 3.665658, 4.155683], [3.813059, 2.197912, 6.225645], [5.084351, 4.399854, 6.225645], [1.267925, 2.201636, 6.21869], [2.538232, 4.401895, 6.216312], [5.083261, 2.932522, 8.284266], [3.814147, 0.731573, 8.284243], [2.541242, 2.932646, 8.27845], [1.271509, 0.733405, 8.27845], [1.273812, 3.66185, 10.341868], [0.006285, 1.466429, 10.341868], [3.81451, 3.665036, 10.37092], [2.541971, 1.466064, 10.338729]]}}, {"cell": "close-packed stack, one Os in layer 2 from a fault", "dft_version": "0.2.0", "k_mesh": [17, 17, 6], "energy_eV": -163914.3263036888, "stress_GPa": [[-0.3407, -0.0555, -0.2737], [-0.0555, -0.4049, 0.158], [-0.2737, 0.158, 0.2414]], "total_site_moment_bohr_magnetons": 0.0, "start_made_by": "the ideal lattice", "start_angstrom": {"symbols": ["Cu", "Cu", "Cu", "Cu", "Os", "Cu", "Cu", "Cu", "Cu", "Cu", "Cu", "Cu", "Cu", "Cu", "Cu", "Cu", "Cu", "Cu", "Cu", "Cu", "Cu", "Cu", "Cu", "Cu"], "cell": [[5.081269, -0.0, 0.0], [2.540635, 4.400508, 0.0], [-1.270317, 0.733418, 12.446517]], "positions": [[0.0, 0.0, 0.0], [1.270317, 2.200254, 0.0], [2.540635, -0.0, 0.0], [3.810952, 2.200254, 0.0], [1.270317, 0.733418, 2.07442], [2.540635, 2.933672, 2.07442], [3.810952, 0.733418, 2.07442], [5.081269, 2.933672, 2.07442], [2.540635, 1.466836, 4.148839], [3.810952, 3.66709, 4.148839], [5.081269, 1.466836, 4.148839], [6.351587, 3.66709, 4.148839], [3.810952, 2.200254, 6.223259], [5.081269, 4.400508, 6.223259], [1.270317, 2.200254, 6.223259], [2.540635, 4.400508, 6.223259], [5.081269, 2.933672, 8.297678], [3.810952, 0.733418, 8.297678], [2.540635, 2.933672, 8.297678], [1.270317, 0.733418, 8.297678], [1.270317, 3.66709, 10.372098], [-0.0, 1.466836, 10.372098], [3.810952, 3.66709, 10.372098], [2.540635, 1.466836, 10.372098]]}, "relaxed_by_dft_angstrom": {"symbols": ["Cu", "Cu", "Cu", "Cu", "Os", "Cu", "Cu", "Cu", "Cu", "Cu", "Cu", "Cu", "Cu", "Cu", "Cu", "Cu", "Cu", "Cu", "Cu", "Cu", "Cu", "Cu", "Cu", "Cu"], "cell": [[5.081269, 0.0, 0.0], [2.540635, 4.400508, 0.0], [-1.270317, 0.733418, 12.446517]], "positions": [[-0.001818, -0.001472, -0.023278], [1.270683, 2.202565, -0.023278], [2.546067, -0.003136, -0.023403], [3.812685, 2.199253, -0.009944], [1.269662, 0.733797, 2.083187], [2.539878, 2.934109, 2.076681], [3.810194, 0.734352, 2.076777], [5.080081, 2.933861, 2.076777], [2.542991, 1.471614, 4.1804], [3.807993, 3.66266, 4.1804], [5.070817, 1.472871, 4.180803], [6.347093, 3.669685, 4.157956], [3.807714, 2.202124, 6.239833], [5.083717, 4.399095, 6.239094], [1.270608, 2.205173, 6.228148], [2.53652, 4.397797, 6.228148], [5.08425, 2.92905, 8.291431], [3.816445, 0.733148, 8.291431], [2.539767, 2.934173, 8.299777], [1.268086, 0.734706, 8.287091], [1.271423, 3.666452, 10.357204], [0.003768, 1.46466, 10.360616], [3.815331, 3.665945, 10.354662], [2.543816, 1.463616, 10.354662]]}}, {"cell": "close-packed stack, one Os in layer 3 from a fault", "dft_version": "0.2.0", "k_mesh": [17, 17, 6], "energy_eV": -163914.34613774403, "stress_GPa": [[-0.3619, -0.0647, -0.2806], [-0.0647, -0.4366, 0.162], [-0.2806, 0.162, 0.3122]], "total_site_moment_bohr_magnetons": 0.0, "start_made_by": "the ideal lattice", "start_angstrom": {"symbols": ["Cu", "Cu", "Cu", "Cu", "Cu", "Cu", "Cu", "Cu", "Os", "Cu", "Cu", "Cu", "Cu", "Cu", "Cu", "Cu", "Cu", "Cu", "Cu", "Cu", "Cu", "Cu", "Cu", "Cu"], "cell": [[5.081269, -0.0, 0.0], [2.540635, 4.400508, 0.0], [-1.270317, 0.733418, 12.446517]], "positions": [[0.0, 0.0, 0.0], [1.270317, 2.200254, 0.0], [2.540635, -0.0, 0.0], [3.810952, 2.200254, 0.0], [1.270317, 0.733418, 2.07442], [2.540635, 2.933672, 2.07442], [3.810952, 0.733418, 2.07442], [5.081269, 2.933672, 2.07442], [2.540635, 1.466836, 4.148839], [3.810952, 3.66709, 4.148839], [5.081269, 1.466836, 4.148839], [6.351587, 3.66709, 4.148839], [3.810952, 2.200254, 6.223259], [5.081269, 4.400508, 6.223259], [1.270317, 2.200254, 6.223259], [2.540635, 4.400508, 6.223259], [5.081269, 2.933672, 8.297678], [3.810952, 0.733418, 8.297678], [2.540635, 2.933672, 8.297678], [1.270317, 0.733418, 8.297678], [1.270317, 3.66709, 10.372098], [-0.0, 1.466836, 10.372098], [3.810952, 3.66709, 10.372098], [2.540635, 1.466836, 10.372098]]}, "relaxed_by_dft_angstrom": {"symbols": ["Cu", "Cu", "Cu", "Cu", "Cu", "Cu", "Cu", "Cu", "Os", "Cu", "Cu", "Cu", "Cu", "Cu", "Cu", "Cu", "Cu", "Cu", "Cu", "Cu", "Cu", "Cu", "Cu", "Cu"], "cell": [[5.081269, 0.0, 0.0], [2.540635, 4.400508, 0.0], [-1.270317, 0.733418, 12.446517]], "positions": [[0.001404, -0.000811, -0.011434], [1.267745, 2.201739, -0.011386], [2.540546, -0.003377, -0.003836], [3.813832, 2.202019, -0.003836], [1.267716, 0.730266, 2.050967], [2.542064, 2.9375, 2.050967], [3.818422, 0.729105, 2.050032], [5.084034, 2.932076, 2.069342], [2.540398, 1.466973, 4.150383], [3.810585, 3.667302, 4.15012], [5.080929, 1.467066, 4.149614], [6.351217, 3.667269, 4.149614], [3.813055, 2.203882, 6.250985], [5.079179, 4.396873, 6.250985], [1.261295, 2.205463, 6.250264], [2.536579, 4.40285, 6.231207], [5.079284, 2.934818, 8.30861], [3.813893, 0.73172, 8.311636], [2.540824, 2.937563, 8.298364], [1.267042, 0.731308, 8.298364], [1.273283, 3.661956, 10.369631], [0.005929, 1.466835, 10.369631], [3.810436, 3.667388, 10.368116], [2.53808, 1.468311, 10.366837]]}}], "run_times": ["r²SCAN equation of state in the DFT code (1 atoms): 16 s on 16 vCPUs (Intel Xeon).", "vibrations with the learned potential PET-OMat (108 atoms): 66 s on 16 vCPUs (Intel Xeon).", "search for sites, and vibrations, with the learned potential PET-OMat (108 atoms): 75 s on 16 vCPUs (AMD EPYC).", "r²SCAN relaxation, 3 runs (24 to 108 atoms): 39 to 578 s each on 16 vCPUs (AMD EPYC).", "r²SCAN relaxation, 5 runs (24 atoms): 69 to 1,178 s each on 60 vCPUs (AMD EPYC).", "search for states of lower symmetry with the learned potential PET-OMat (24 atoms): 15 s on 16 vCPUs (Intel Xeon)."]}